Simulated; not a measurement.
{"formula": "KGdF4", "space_group": "Pnma", "property": "electric field gradients and quadrupole couplings", "method": {"name": "r²SCAN", "program": "dft", "known_error": "In our tests on 74 crystals, none a known magnet or with a U, 83 quadrupole couplings lay typically 10% from the measured ones, but small ones can be far off, and in four salts with nearly degenerate d orbitals Fe's Mössbauer splittings were mostly 1.6 to 3 times too large."}, "notes": ["The gradients are for atoms at rest. Vzz is the tensor's principal value of largest size. A coupling is the size of eQVzz/h, for the isotope's tabulated quadrupole moment Q (Stone, IAEA, INDC(NDS)-0833, 2021). A site's number counts its element's sites in the structure's order.", "Spin–orbit coupling is left out, which can move the gradients at and beside Gd. In our tests it moved some heavy elements' by next to nothing, and Bi's in Bi₂Se₃ by over half.", "The gradient at Gd is less sure than the known error says: in our tests on three metals, Gd's was 0.4 to 1.6 times the measured one.", "The gradients are those of the magnetic state, whose order, uneven filling of the orbitals or slight distortion can give a site a gradient or an asymmetry that the structure's symmetry forbids. Where it makes a site's atoms differ, the largest is given. An NQR line leaves out the hyperfine field of that order, which would split it.", "The remaining notes are on the crystal's structure and ground state.", "The gap of a halide in r²SCAN is typically 25 to 35% too narrow, by our tests.", "r²SCAN can choose the wrong magnetic order, or give one to a crystal that really has none."], "caution": "Some of these results are doubtful; see the notes after them.", "structure": {"cell": {"a": 6.139, "b": 3.647, "c": 15.397}, "sites": [["K", "4c", 0.2234, 0.25, 0.2019], ["Gd", "4c", 0.2512, 0.25, 0.9402], ["F", "4c", 0.0042, 0.25, 0.0578], ["F", "4c", 0.092, 0.25, 0.8091], ["F", "4c", 0.1057, 0.25, 0.3673], ["F", "4c", 0.1353, 0.25, 0.5371]], "relaxed_in": "r²SCAN", "starting_structure": "a calculated one from the Materials Project"}, "values": {"sites": {"K": {"Vzz_1e21_V_per_m2": 1.63, "asymmetry": 0.95, "Vzz_axis": "along b", "isotope": "39K", "quadrupole_coupling_size_MHz": 2.38, "highest_NQR_line_MHz": 1.36}, "Gd": {"Vzz_1e21_V_per_m2": -4.26, "asymmetry": 0.79, "isotope": "155Gd", "quadrupole_coupling_size_MHz": 131, "highest_NQR_line_MHz": 71.8}, "F1": {"Vzz_1e21_V_per_m2": -3.06, "asymmetry": 0.77}, "F2": {"Vzz_1e21_V_per_m2": 3.05, "asymmetry": 0.51}, "F3": {"Vzz_1e21_V_per_m2": -4.07, "asymmetry": 0.47}, "F4": {"Vzz_1e21_V_per_m2": -2.3, "asymmetry": 0.44}}}, "ground_state": {"method": "r²SCAN", "program": "dft", "energy_above_hull_meV_per_atom": 0, "magnetic_order": "ferromagnetic", "kind_of_order_is_decided_in_this_method": false}, "notes_on_the_results": {"notes": ["Where the asymmetry is near 1, Vzz's sign and axis say little.", "The remaining notes are on the crystal's structure and ground state.", "The magnetic order is undecided, since the lowest states are too close to rank with confidence."]}, "run_times": {"this_property": ["r²SCAN single point with electric field gradients (24 atoms, 120 k-points, spin-polarised): 84 s on 16 vCPUs (Intel Xeon)."]}}